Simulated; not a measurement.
{"film": "amorphous In–Sc oxide (In:Sc = 5:1)", "defect": "one added H", "series": "Added H atoms in amorphous In–Sc oxide (In:Sc = 5:1), from site to site", "method": "Plane-wave PAW DFT in our DFT code, at the one k-point (¼, ¼, ¼) and at the film's own fixed lattice. r²SCAN found the structures, with the middle of a smooth cutoff at 330 eV in the searches and then at 540 eV. HSE06, DD-PBE0 and HISS are single points at those structures, at 510 eV. DD-PBE0 has 1/ε∞ = 0.246 of exact exchange, by the film's calculated ε∞, and HISS is a double range-separated hybrid. An even number of electrons was relaxed without spin, and then tested for a lower magnetic state in r²SCAN, but in the hybrids only at saddles with a narrow gap. \"HSE06, relaxed\" is no single point, but has each structure converged again in HSE06. At each charge DFT relaxed starting structures about the site, and for a full shell that stayed there a learned potential proposed more. The lowest form at the site was taken, which needn't be the lowest in the cell. Where hops were searched, it then settled, step by step, into any lower minimum that it reaches with its electrons kept, either over less than 0.2 eV or, if that minimum is no hop away, by a way no higher than its lowest hop. Values are for the settled form unless they say otherwise. H was searched throughout one sphere, of radius 3.5 Å about an O, so its forms lie at different places. At +1 it's a hydroxyl. At −1 it was searched as H⁻ on metal, and separately as a hydroxyl beside two electrons that metals trap within 4.2 Å of the H, and a level takes the lower of those in each method unless it says otherwise. That second search mostly began by drawing two metals together as the O between them made way, or by making room for a lone pair on any Sn, Sb or Ge. It had no learned potential, hops or settling, so how fast its form arises is unknown, and charge 0 wasn't started from it. A formation energy has the Fermi level at the conduction edge, counts O from ½O₂ and H from ½H₂ at rest, and has Kumagai and Oba's correction for a charge's images. A level (q/q′) is the Fermi level at which those charges tie. Levels are counted from the same method's conduction edge in the perfect cell, with its atoms at rest, so a negative one is in the gap and a positive one in the band. That edge is at Γ, from a 2×2×2 mesh. Electrons that spread over more than a quarter of the atoms are the band's, and give no value. Atoms' shares and charges, lengths and harmonic wavenumbers are r²SCAN's. A free energy adds the ideal gas and three modes for each atom that comes or goes, and no other change in the film's vibrations or edges. To see whether the glass itself had relaxed, each full shell's form was undone, with any missing O put back in the best of up to 25 holes. A form one hop away wasn't, and may include such a gain. It's the end of one of the lowest few hops, and others may end lower. A metal counts as bonded to O and to H within 2.65 and 2.45 Å for In and 2.7 and 2.5 Å for Sc. A bond to O is broken or made if it passes that by 0.15 Å on both sides. Coordinates are in Å from the O, the vacant site, the H or the middle of two H.", "film's_making": "The film is modelled by 6 cubic and periodic cells of 150 atoms, with no surface and no hydrogen of their own. They're fully oxidised (In at +3, Sc at +3), so no cation dopes them, and they have no carriers. A learned potential cooled each from a melt, at 30 K/ps from 1,900 to 700 K, at no pressure. Its cations began mixed at random, and cells so small can't show whether they would separate. 2 more of this film's cells were dropped for beginning to crystallise. r²SCAN relaxed the cells to zero pressure, though a cube keeps a shear stress, mostly of 1 to 2 GPa, and aged them: it put a vacancy (neutral, and +2) or a proton at each O, or a hydride beside each metal atom, relaxed, undid that and relaxed again, and kept forms that were over 0.04 eV lower with no O–O or metal–metal bond. A wider search can still find lower ones. A sputtered or ALD film isn't made so, and its structure may differ.", "known_errors": "A random sample of defects was repeated, across some tens of amorphous oxides of In or Sn with various other cations. At the same structures, 34 r²SCAN levels differed in VASP by 0.03 eV, and 70 formation energies by 0.05 (root mean squares; 2 and 4% of the gap). From each method's conduction edge, 136 levels lay on average 0.53 eV higher in r²SCAN than in the RPA with G₀W₀'s edge, and 0.38 higher in HSE06 (20 and 14% of G₀W₀'s gap). DD-PBE0's and HISS's differed from the RPA's by 2 and 4% of it (root mean squares), though their gaps are 19 and 23% wider. None of those was a one-electron level, or that of a hydroxyl's own search. At 16 sites in ten oxides with other cations than In, Ga and Zn, about 50% more starts were added to r²SCAN's search for a hydroxyl at −1. Fourteen kept their energy within 0.05 eV. One came out 0.09 eV higher, and one 0.74 lower, which lowers its level by about a third of r²SCAN's gap. The following tests are of the same methods in amorphous In–Ga–Zn oxides. At 34 sites r²SCAN's search was repeated with twice the effort and another seed. Of their 60 forms, 49 kept their energy within 0.05 eV. Seven came out lower, by up to 0.4 eV (about 30% of r²SCAN's gap), and four higher, by up to 0.75. Forms in five compositions were relaxed again in cells eight times as large, in r²SCAN at the lower cutoff and with no new search. Some bare vacancies then gave their electrons to the band, and fell by 0.4 to 1.5 eV (30% of r²SCAN's gap or more), so the small cell can hold forms that a film wouldn't. They were all three neutral ones whose filled level lay within 0.3 eV of the conduction edge, three of 13 from there to 0.7, and seven of nine at +1 within 0.6, but none of 13 deeper forms. With electrons kept at the defect, 39 levels moved by 0.05 eV (root mean square; 4% of that gap), and 81 formation energies by 0.06, but 20 others, in which more than five atoms move over 0.5 Å, by 0.18 (15%). Those tests were made before the hydroxyl was searched at −1. With about twice the starts its energy stayed within 0.05 eV at 17 of 24 sites, fell at six, by up to 0.3 eV (about 25% of r²SCAN's gap), and rose at one, by 0.4. A site then also starts from the whole cell's other minima, which lowered about one in eight, by a median of 0.3 eV and up to 1.2. Others may be missed by as much. In cells eight times as large, 20 forms with two electrons trapped beside one H were relaxed again too. Five of the nine whose filled level lay over r²SCAN's conduction edge or within 0.3 eV of it gave them to the band, but none of 11 deeper ones. With their electrons kept, their levels moved by 0.05 eV (root mean square; 3% of r²SCAN's gap). With the hydroxyl, 13 r²SCAN levels differed in VASP by 0.02 eV (2% of the gap), and 11 lay on average 0.57 eV over the RPA's, HSE06's 0.36 over, DD-PBE0's 0.04 under and HISS's 0.06 over (19, 12, 1 and 2% of G₀W₀'s gap). The correction for images puts its whole charge at the H, which by a model of two point charges lowers its level by about 0.02 eV.", "lab_check": "Nothing that this method gives for defects in this film has been checked against measurements. Against six measured amorphous oxides with Sn or Mg, HSE06's gaps were on average 31% too narrow, and HISS's and DD-PBE0's 12 and 15% off (root mean squares). What follows is of the same method in oxides of In, Ga and Zn alone. We found no measured thermodynamic level or formation energy of this defect in an amorphous film, so those and their trends with composition are unchecked. r²SCAN and HSE06 make H a shallow donor in crystalline ZnO, In₂O₃ and β-Ga₂O₃, as H or muonium is observed to be, while DD-PBE0 and HISS put its (+1/−1) level 0.3 eV under β-Ga₂O₃'s conduction edge. In dense amorphous InGaZnO₄ each method makes the lowest H⁺ stabler than the lowest H⁻ up to the conduction edge, in all eight cells, and in HSE06 no neutral atom was stable at any of 58 sites, as measured carriers and muons imply. A hydroxyl beside two trapped electrons, which was searched after that check, is stabler than the cell's lowest H⁺ at the edge in one of them in DD-PBE0 and HISS, and in none in r²SCAN or HSE06. With no bar set, H⁻'s filled level there (at the 50 or so sites where it stood out from the valence band) was on average 27% shallower in HSE06 than a measured state that grows with H but may be OH's, and 3 to 6% deeper in HISS and DD-PBE0. Five of hydrogen's harmonic wavenumbers in crystalline ZnO and In₂O₃ were 5.3% from measured ones in r²SCAN (root mean square, with the stretches' anharmonicity taken out), which just misses our bar of 5%. HSE06's gap of amorphous InGaZnO₄ is 21% under measured ones, and DD-PBE0's and HISS's are 8 to 9% over.", "cell": {"atoms": "In50 Sc10 O90", "side_Å": 12.56, "film's_density_g/cm³": 6.45}, "site": "cell 5, site 134, an O that was chosen at random, apart from its cell's others", "cell's_gap_eV": {"r²SCAN": 1.55, "HSE06": 2.47, "DD-PBE0": 3.13, "HISS": 3.33, "HSE06, relaxed": 2.5}, "calculated_static_permittivity_in_the_correction": 18.0, "charges": [{"charge": "+1", "starting_structures": "58, of which 7 went to another place or bonding", "hydrogen_is": "a hydroxyl", "hydrogen": [{"nearest_O_Å": 0.981, "next_O_Å": 2.0, "between_those_O_Å": 2.97, "nearest_O's_metals": "In at 2.14 Å (6 O), Sc at 2.20 Å (6 O), In at 2.42 Å (6 O)", "Bader_charge_e": 0.59}], "from_the_chosen_site_Å": 2.85, "film's_change": {"furthest_move": "O by 0.25 Å"}, "atoms_within_3.5_Å_xyz": "H 0.00 0.00 0.00; O -0.91 0.00 -0.37; O 1.89 -0.20 0.62; O 1.20 -0.07 -2.26; In -2.13 -0.68 1.25; Sc 1.69 -1.73 -1.12; Sc -0.80 -0.11 -2.56; In -1.43 2.37 -0.31; O -0.36 -1.25 2.54; Sc 2.18 1.78 0.51; O 0.70 2.75 -0.38; O -1.85 1.58 1.69; In 1.55 -0.39 2.74; O -0.43 -2.15 -2.33; O 0.93 -3.10 0.17; O -1.33 1.89 -2.44; O 1.40 1.80 2.55", "H's_wavenumbers_cm⁻¹": [3414, 983, 888], "formation_energy_eV": {"r²SCAN": -0.88, "HSE06": -0.77, "DD-PBE0": -0.48, "HISS": -0.48, "HSE06, relaxed": -0.75}, "of_which_the_images'_correction_in_r²SCAN_eV": 0.08, "to_add_for_a_free_energy_eV": {"for its H, against 0.05 bar of H₂": {"100 °C": 0.45, "250 °C": 0.57}}}, {"charge": "0", "searched_without": "any start from the hydroxyl beside trapped electrons, which with one electron may be a form too, and the lowest", "starting_structures": "2, of which 2 gave electrons to the conduction band", "no_form": "r²SCAN found none here, and the hybrids weren't tried."}, {"charge": "−1", "searched_as": "H⁻ on metal", "starting_structures": "45, of which 7 went to another place or bonding and 13 gave electrons to the conduction band", "hydrogen_is": "H on metal", "hydrogen": [{"nearest_O_Å": 2.425, "its_metals": "In at 1.93 Å (5 O), In at 2.00 Å (5 O)", "Bader_charge_e": -0.5}], "from_the_chosen_site_Å": 2.79, "film's_change": {"furthest_move": "O by 0.33 Å", "bonds_broken": "1 In–O"}, "atoms_within_3.5_Å_xyz": "H 0.00 0.00 0.00; In 1.62 -1.04 0.06; In -1.71 0.88 -0.53; O -2.20 -0.67 0.78; O 2.09 1.24 -0.16; O 1.33 -0.97 -2.05; In 0.83 1.91 1.62; O 0.08 0.30 2.77; O -1.16 2.43 0.77; O 0.60 -2.60 0.95; O -0.31 2.18 -1.86; In 1.55 1.12 -2.31; Sc -1.44 -2.61 0.82; O -1.95 0.05 -2.45; In -0.46 -1.44 -2.94; O 2.81 -0.91 1.86", "H's_wavenumbers_cm⁻¹": [1453, 820, 631], "highest_filled_Kohn–Sham_level_with_over_8%_on_H,_where_near_or_over_the_valence_edge_eV": {"r²SCAN": -1.01, "HSE06": -1.76, "DD-PBE0": -2.42, "HISS": -2.5, "HSE06, relaxed": -1.82}, "formation_energy_eV": {"r²SCAN": 1.57, "HSE06": 1.49, "DD-PBE0": 1.18, "HISS": 1.19, "HSE06, relaxed": 1.44}, "of_which_the_images'_correction_in_r²SCAN_eV": 0.07, "a_lower_form_one_hop_away": {"hop": "H moves among the metals", "barrier_in_r²SCAN_eV": 1.25, "formation_energy_eV": {"r²SCAN": 1.37, "HSE06": 1.23, "DD-PBE0": 0.93, "HISS": 0.87}}, "to_add_for_a_free_energy_eV": {"for its H, against 0.05 bar of H₂": {"100 °C": 0.29, "250 °C": 0.41}}}, {"charge": "−1", "searched_as": "a hydroxyl beside two trapped electrons", "starting_structures": "91, of which 48 gave electrons to the conduction band, 10 trapped their charge elsewhere in the film and 7 went to another place or bonding", "hydrogen_is": "a hydroxyl", "hydrogen": [{"nearest_O_Å": 0.969, "next_O_Å": 2.05, "between_those_O_Å": 2.82, "nearest_O's_metals": "In at 2.13 Å (6 O), In at 2.28 Å (4 O)", "Bader_charge_e": 0.55}], "trapped_electrons": {"of_the_highest_filled_level": "In with 4 O has 19% (and gains 0.57 e), In with 4 O has 18% (and gains 0.51 e)", "closest_of_those_metals": "In–In at 2.88 Å, against 3.63 in the perfect film"}, "from_the_chosen_site_Å": 1.7, "film's_change": {"furthest_move": "O by 1.36 Å", "move_over_0.5_Å": "8 O and 3 In", "bonds_broken": "6 In–O and 1 Sc–O", "bonds_made": "5 In–O"}, "atoms_within_3.5_Å_xyz": "H 0.00 0.00 0.00; O -0.97 -0.06 0.03; O 1.35 1.54 -0.05; O 1.03 -1.44 -1.34; In 1.47 0.56 -1.95; In -1.32 -1.99 -0.79; In 0.33 1.75 1.86; In -1.84 1.75 -1.05; O -0.62 0.91 -2.74; O -0.53 0.20 2.98; Sc 2.26 -2.24 0.03; O 1.37 -2.22 2.07; O -1.79 2.36 1.61; O -1.83 -2.57 1.27", "H's_wavenumbers_cm⁻¹": [3652, 827, 704], "trapped_electrons'_Kohn–Sham_level_eV": {"r²SCAN": -0.35, "HSE06": -0.85, "DD-PBE0": -1.49, "HISS": -1.31, "HSE06, relaxed": -0.98}, "formation_energy_eV": {"r²SCAN": 1.11, "HSE06": 0.91, "DD-PBE0": 0.62, "HISS": 0.69, "HSE06, relaxed": 0.83}, "of_which_the_images'_correction_in_r²SCAN_eV": 0.06, "relaxed_at_+1,_in_r²SCAN_at_the_lower_cutoff": {"over_the_form_given_at_+1_eV": 0.61, "film's_furthest_atom_from_its_first_place_Å": 1.4}}], "level_(+1/−1)_from_the_conduction_edge_eV": {"r²SCAN": 0.99, "HSE06": 0.84, "DD-PBE0": 0.55, "HISS": 0.59, "HSE06, relaxed": 0.79}, "that_level_with_each_form_at_−1_eV": {"searched as H⁻ on metal": {"r²SCAN": 1.22, "HSE06": 1.13, "DD-PBE0": 0.83, "HISS": 0.84, "HSE06, relaxed": 1.09}, "searched as a hydroxyl beside two trapped electrons": {"r²SCAN": 0.99, "HSE06": 0.84, "DD-PBE0": 0.55, "HISS": 0.59, "HSE06, relaxed": 0.79}}, "that_level_with_the_lower_forms_one_hop_away_eV": {"r²SCAN": 0.99, "HSE06": 0.84, "DD-PBE0": 0.55, "HISS": 0.59, "HSE06, relaxed": 0.79}, "stable_charge_at_the_conduction_edge,_before_any_hop": {"r²SCAN": "+1", "HSE06": "+1", "DD-PBE0": "+1", "HISS": "+1", "HSE06, relaxed": "+1"}, "those_methods_agree_on_it": true, "notes": ["In the second form at −1, the film doesn't go back once the defect is undone, but in r²SCAN stays 0.25 eV over where it began."], "note_on_the_runs": "A run of rough relaxations has up to four, with the time of all and the steps of the longest.", "run_times": ["rough r²SCAN relaxations of a search, in our DFT code, 58 runs (150 to 151 atoms): 55 to 1,821 s each on 4 vCPUs (AMD EPYC, Intel Xeon).", "relaxations with a learned potential, and not DFT, 2 runs (151 atoms): 6 s each on one shared H100.", "r²SCAN relaxation and single point, in our DFT code, 5 runs (150 to 151 atoms): 196 to 596 s each on 8 vCPUs (AMD EPYC, Intel Xeon).", "single points in HSE06, DD-PBE0, HISS, with the search for lower states, in our DFT code, 4 runs (150 to 151 atoms): 626 to 1,344 s each on 16 vCPUs (AMD EPYC, Intel Xeon).", "HSE06 relaxation and single point, in our DFT code, 4 runs (150 to 151 atoms): 687 to 1,141 s each on 16 vCPUs (Intel Xeon).", "r²SCAN force constants by finite differences, in our DFT code, 3 runs (151 atoms): 220 to 878 s each on 8 vCPUs (Intel Xeon).", "the molecule H₂ in each method, in our DFT code (2 atoms): 141 s on 8 vCPUs (AMD EPYC).", "single points in r²SCAN, HSE06, DD-PBE0, HISS, with the search for lower states, in our DFT code (150 atoms): 1,835 s on 32 vCPUs (AMD EPYC).", "single points in HSE06, with the search for lower states, in our DFT code (150 atoms): 34 s on one H100."]}